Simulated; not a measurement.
{"formula": "MgZn2Se3", "space_group": "Cc", "property": "point defect", "of": {"defect": "interstitial Se"}, "method": {"name": "r²SCAN supercell at one k-point, searched from several starting structures in PBEsol, corrected for its size, and set against HSE06's band edges", "program": "VASP 6.6.1, with our DFT code for the band edges and the permittivity, and pydefect 0.10.1 for the correction"}, "notes": ["Charges from +2 to −2 were calculated, in a supercell of 48 atoms whose images lie 10.8 Å apart. There, at one mean-value k-point, away from Γ, VASP relaxed 18 defect structures with PBEsol, and then, with r²SCAN, the best at each charge that the defect held. A relaxation stops, often at its first step in the second functional, once it is predicted to gain under 4 meV more in the first or 8 meV in the second, and that gain is counted. One that runs out of steps may have up to 50 meV left. The size correction (after Kumagai and Oba) uses a static permittivity of 8.4 to 8.5 by axis.", "The remaining notes are on the crystal's structure and ground state.", "The gap in r²SCAN is typically 20 to 30% too narrow, by our tests."], "caution": "Some of these results are doubtful; see the notes after them.", "structure": {"cell": {"a": 7.051, "b": 12.238, "c": 7.042, "beta": 109.34}, "sites": [["Mg", "4a", 0, 0.0856, 0], ["Zn", "4a", 0.0007, 0.2527, 0.5005], ["Zn", "4a", 0.0019, 0.4172, 0.0005], ["Se", "4a", 0.37, 0.411, 0.1162], ["Se", "4a", 0.3714, 0.2432, 0.629], ["Se", "4a", 0.3861, 0.0824, 0.1296]], "relaxed_in": "r²SCAN", "starting_structure": "a calculated one from the Alexandria database"}, "values": {"host_band_gap_eV": 2.78, "stable_charges": [1, 0, -2], "further_charges_may_be_stable": true, "transition_levels": [{"charges": "+1/0", "above_valence_band_eV": 0.37, "below_conduction_band_eV": 2.42}, {"charges": "0/-2", "above_valence_band_eV": 2.78, "below_conduction_band_eV": 0.0}], "formation_energy_with_fermi_level_at_valence_band_top_eV": {"+2": 1.74, "+1": 1.6, "0": 1.97, "-2": 7.52}, "formation_energy_with_fermi_level_in_mid_gap_eV": 1.97, "growth_for_these_energies": {"favours_the_defect": "most", "chemical_potentials_from_elements_at_0_K_eV": {"Se": -0.03}, "in_equilibrium_with": ["the phases into which the crystal would decompose, in its place", "solid MgSe from the Materials Project", "solid MgSe₂ from the Materials Project"]}, "opposite_growth": {"chemical_potentials_from_elements_at_0_K_eV": {"Se": -1.7}, "in_equilibrium_with": ["the phases into which the crystal would decompose, in its place", "elemental Zn", "solid ZnSe from the Materials Project"], "adds_to_formation_energy_eV": 1.67}, "unpaired_electrons": {"+1": 1, "0": 0, "-2": 0}, "capture_of_a_carrier": {"charge_before": 1, "captures": "electron", "zero_phonon_line_eV": 2.42, "relaxation_energy_eV": 0.29, "mean_phonon_energy_meV": 28, "huang_rhys_factor": 10.5, "classical_barrier_to_nonradiative_capture_eV": 3.88, "emission_peak_if_radiative_eV": 2.12, "emission_width_at_300_K_eV": 0.3}}, "ground_state": {"method": "r²SCAN", "program": "our DFT code", "energy_above_hull_meV_per_atom": 13, "magnetic_order": "none"}, "notes_on_the_results": {"notes": ["Aligned by the mean electrostatic potential, HSE06's valence-band top lies 0.34 eV below r²SCAN's, and its conduction-band bottom 0.14 eV above r²SCAN's, whose gap is 2.31 eV with the supercell's settings. Unless it is said below, a deep level stays put while those edges move, so its depth changes by that edge's shift.", "The level (0/−2) takes more than one electron at once, but there the charge −1 lies 0.09 eV higher with its hole self-trapped (and its self-interaction taken out), so near that a negative U isn't shown.", "At a charge of −2, it has 2 Zn at 2.36 Å and 2 Mg at 2.47 to 2.65 Å, and one Se atom has moved 1.0 Å away from it. At a charge of 0, it has 1 Zn at 2.37 Å, 1 Se at 2.37 Å and 2 Mg at 2.63 Å, and one Se atom has moved 1.2 Å away from it. At a charge of +1, with one unpaired electron and 63% of the atoms' spin on three Se, it has 1 Se at 2.32 Å, 1 Zn at 2.45 Å and 2 Mg at 2.72 Å, and one Se atom has moved 1.2 Å away from it.", "These energies put the crystal 13 meV per atom above its competing phases of other formulas, which is within the functional's error, so it is taken as level with them, which narrows the chemical potentials' range or fixes them. From its element at 0 K, whatever else that would form, it costs 0.03 eV less.", "At a charge of +1 the defect can capture an electron from the conduction-band bottom, which frees 2.42 eV. The atoms then move, by 2.5 amu^½ Å in mass-weighted distance, and give 0.29 eV to phonons, so the emission peaks at 2.12 eV. Of that relaxation, 0.10 eV is the correction for the cell's size, mostly for the ions' polarisation beyond it. The motion and its forces are only those within the cell. By the forces that set off that motion, the phonons' mean energy is 28 meV, and so the Huang–Rhys factor is 11. That makes the band 0.21 eV wide at half its height in the cold, and 0.30 eV at 300 K. The two states' parabolas cross 3.9 eV up, which is the classical barrier to capture without light. Any error in HSE06's gap passes into these energies. Stiff modes rule the phonons' mean energy, so the Huang–Rhys factor is a lower bound. In our tests in GaN, this method's emission peaks were 0.15 to 0.9 eV too low.", "At a charge of −2 at least one starting structure didn't settle, or rearranged the whole cell, and is left out. That near the conduction-band bottom, and at so high a charge, (0/−2) may not lie in the gap at all, given the error of the correction for the cell's size.", "With the Fermi level at the valence-band top, the formation energy is 4.83 eV at a charge of −1. By these runs that charge is never stable.", "The level (0/−2) lies inside r²SCAN's own conduction band, and would leave the gap if it moved with that edge to HSE06's. Each charge's spin was chosen at a k-point that splits degenerate levels, and in PBEsol unless another came close there, so a higher one may be the true one. Only its likeliest places were calculated, so a lower one may have been missed. Only the nearest neighbours are listed, so longer bonds may be left out. HSE06 often makes so wide a gap too narrow, by a few tenths of an eV or, in the widest, by over 2 eV, so levels may lie further from one edge or both than is given, and one just inside the true gap may be missed. The edges' error also passes into the formation energies of charged states, and of those with a shallow or localised carrier."], "on_the_method": {"known_error": "This sort of defect wasn't checked systematically, but donors' levels deeper than 0.1 eV were 0.4 eV from measured ones on average, and anion vacancies' 0.6 eV; formation energies were 0.5 eV off for Schottky and Frenkel pairs, nearly all in halides, and a like calculation of neutral oxygen vacancies was 0.8 eV off."}}, "run_times": {"this_property": ["Our DFT code, r²SCAN single point (12 atoms, 36 k-points): 13 s on 4 vCPUs (AMD EPYC).", "Our DFT code, HSE06 single point (12 atoms, 36 k-points): 69 s on 16 vCPUs (AMD EPYC).", "Our DFT code, r²SCAN single point with band energies (12 atoms, 4×4×4 k-mesh, bands at 4 k-points): 18 s on 4 vCPUs (AMD EPYC).", "Our DFT code, r²SCAN DFPT Γ-point phonons, permittivity and Born charges with their ground state (12 atoms, 60 k-points, 5×5×5 k-mesh for the density and further k-points of its own for the field's response): 1.8 min on 16 vCPUs (AMD EPYC).", "pydefect, finite-size charge corrections, 26 runs: 2 to 4 s each on 4 vCPUs (AMD EPYC), summing to 68 s.", "Its runs, timed or not, include those on the perfect crystal, and any on an element, but not those behind its hull of competing phases."]}}